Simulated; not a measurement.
{"formula": "ErPtBi", "space_group": "F-43m", "property": "surface energy and work function", "of": {"face": "(1 1 0)", "termination": "ErPtBi, with ErPtBi at 2.35 Å beneath it as cut"}, "method": {"name": "r²SCAN on a slab", "program": "our DFT code", "known_error": "In our r²SCAN tests, work functions were 0.2 eV too low on average and up to 0.7 (37 faces of 16 crystals), and five elements' mean surface energies within 21% of measurement; compounds' are untested."}, "notes": ["The surface stress is rough: in our test on one face of a metal, it went from 0.8 to 1.9 N/m with the mesh and the thickness.", "The cut breaks 12.8 Er–Bi (3.33 Å), 6.4 Er–Pt (2.88 Å) and 6.4 Pt–Bi (2.88 Å) bonds per nm², for the two new faces together.", "The slab is bare and stoichiometric. A learned potential (PET-OMat) chose its cut and starting positions, from which r²SCAN relaxed it. A reconstruction may have been missed, and no other thickness was tried.", "The values leave out spin–orbit coupling.", "The remaining notes are on the crystal's structure and ground state.", "Er is calculated as trivalent, with its 4f electrons held in the core, so their moment and levels are left out. Its PAW file is pslibrary's, regenerated with an added f projector that was set by agreement with VASP.", "The ground state's values with spin–orbit coupling are our DFT code's without it, plus the changes that VASP finds in r²SCAN, since our DFT code can't add it with our PAW files that hold 4f electrons in the core."], "caution": "The crystal's structure or ground state is in some doubt; see the notes after the results.", "structure": {"cell": {"a": 6.652}, "sites": [["Er", "4a", 0, 0, 0], ["Pt", "4c", 0.25, 0.25, 0.25], ["Bi", "4b", 0.5, 0.5, 0.5]], "relaxed_in": "r²SCAN", "starting_structure": "a calculated one from the Materials Project", "slab": {"atoms": 21, "thickness_A": 16.5, "surface_cell": {"a": 4.7, "b": 6.65, "gamma": 90.0}}}, "values": {"surface_energy_J_per_m2": 1.14, "work_function_eV": 3.7, "tensile_surface_stress_averaged_over_directions_N_per_m": 1.3, "outer_atoms_move_out_from_slab_middle_A": {"Er": -0.11, "Pt": -0.21, "Bi": 0.23}}, "ground_state": {"method": "r²SCAN", "program": "our DFT code", "energy_above_hull_meV_per_atom": 0, "magnetic_order_without_4f_moments": "none"}, "notes_on_the_results": {"notes": ["The remaining notes are on the crystal's structure and ground state.", "The ground state's bands, in r²SCAN, touch or overlap only slightly, and that functional can close a real gap."]}, "run_times": {"this_property": ["The learned potential PET-OMat, first guess at the structure, which DFT may not use (3 atoms): 9 s on 4 vCPUs (AMD EPYC).", "The learned potential PET-OMat, screening and relaxations of candidate slabs, 3 runs (at most 112 atoms): from 21 s (1 face) to 89 s (8 faces) on 16 vCPUs (AMD EPYC), summing to 2.3 min.", "Our DFT code, r²SCAN relaxation in a fixed cell, 4 runs (cell with vacuum): from 10 s (12 atoms, 64 k-points, 4 steps) to 38 s (30 atoms, 36 k-points, 4 steps) on 16 vCPUs (AMD EPYC), summing to 94 s.", "Our DFT code, r²SCAN single point, 3 runs (cell with vacuum): from 24 s (15 atoms, 144 k-points) to 45 s (30 atoms, 81 k-points) on 16 vCPUs (AMD EPYC), summing to 96 s.", "Our DFT code, r²SCAN single point, 5 runs: from 61 s (3 atoms, 2,448 k-points) to 2.4 min (3 atoms, 3,024 k-points) on 4 vCPUs (Intel Xeon), summing to 7.7 min.", "Together these used 2.0 vCPU-hours.", "These runs were for 4 cuts of its faces together."]}}